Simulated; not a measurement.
{"step": "Ta(CH3O)5* + H* → Ta(CH3O)4* + CH3OH*", "face": "Al₃Ta(110)", "about": "Part of a network of reactions for the thermal atomic layer deposition of Al3Ta on itself. The slab was cut from the crystal at rev-vdW-DF2's lattice (a = 3.846, c = 8.550 Å), and is 8.1 Å thick, with its lowest 57% of atoms held and Al outermost. In rev-vdW-DF2 it had the lowest surface energy of 23 endings of 9 low-index faces that aren't polar, each in its smallest cell, at chemical potentials midway between those of the film's equilibria with its two neighbouring solids. In rev-vdW-DF2's tests of this slab with Cl, CO and an adatom, a finer k-mesh than the energies' moved an energy of adsorption by up to 0.01 eV (0.7%), a wider cell (where the site was the same) by 0.01 eV (0.6%), and more held layers by 0.04 eV (2.3%), where the percentages are of those energies' mean size.", "method": "Plane-wave PAW DFT in our DFT code. rev-vdW-DF2 made the structures and vibrations, from starts that learned potentials proposed, and r²SCAN+rVV10, optB88-vdW and RPBE are single points on those structures. optB88-vdW is close kin to rev-vdW-DF2, so their agreement shows little, and RPBE has no dispersion, so it binds large fragments too weakly. A star marks what is adsorbed. Each fragment is alone in its cell on a clean face, where a film that grows is crowded and rough. Energies are electronic, with no zero-point energy unless they say so. The slab is Al88Ta24, with its lowest 64 atoms held, in a cell of 1.86 nm² by 27.5 Å, with a dipole correction. Its k-mesh is 2×2 shifted for structures and 3×3 shifted for energies, which are extrapolated from a Gaussian smearing of 0.2 eV. Each energy had a search for lower electronic states. rev-vdW-DF2's also tested for a magnet, and the other methods have spin only where it found one. Wavenumbers are with the slab held still, so by the reduced mass the stretch of a bond to one of its atoms is too low, by up to about half where that atom is much the lighter. Reactants and products are each at their lowest found, and apart, from runs that aren't among those timed here. For a metal complex that any cycle doses, a whole silane, H2, O2, O3 and N2O, that is only among the forms in which it lands from the gas. Atoms count as bonded within 1.22 times the sum of their covalent radii plus 0.1 Å, and hollows of different stacking aren't told apart.", "search": "The learned potential PET-MAD began 36 scans and 80 guesses with the bonds half made, and refined the lowest, which it also tried at 24 other places. Another learned potential climbed from 32 copies of the lowest tops. DFT tried 3 of the lowest paths, and a lower one may exist. Moves between sites and conformers are taken to be faster than the step. One calculator jumped between all these structures, which is the likely cause of any warning on its trajectory's energy.", "known_errors": ["Against 15 barriers of small molecules on Ru, Rh, Ir and NiAl, derived from measurements (three are those of functionals that match molecular beams, one of them RPBE), the mean absolute error was 0.41 eV (46% of the mean size) in rev-vdW-DF2, 0.50 (55%) in r²SCAN+rVV10, 0.35 (39%) in optB88-vdW and 0.16 (18%) in RPBE. On average rev-vdW-DF2 put the 7 from the gas 0.56 eV (77%) too low, the 5 splittings on the surface 0.29 eV (31%) too low and the 3 recombinations 0.28 eV (22%) too high. In rev-vdW-DF2, 29 differences between them of over 0.2 eV (0.87 on average) were 58% off, and 86% had the right sign. So rev-vdW-DF2 missed our pass mark (0.2 eV and 25%, with differences under 50% off and 85% right in sign). RPBE met it. Trends between faces are barely tested. No measured case had a halogen, a precursor or a large ligand, or was on Mo or a silicide.", "In all 26 whole reactions that were checked against tabulated enthalpies (of metal halides, carbonyls and RuO₄), all four methods put the way from the gaseous precursor to the film too far uphill, by a mean 1.6 to 1.9 eV a molecule (47% to 57% of the mean size). Their spread doesn't show this error, and how it's shared among the steps is unknown.", "A random 162 steps were searched again on PET-MAD alone, about three times as hard and from another seed. In rev-vdW-DF2 its top was over 0.1 eV lower (about 14% of a typical barrier) in 24, and that much higher in 11. Only 10 of the lower ones were converged saddles that lead to the products, and those were at most 0.5 eV lower.", "As a test of the program alone, VASP made r²SCAN+rVV10 single points on the same structures for 1099 steps of smaller fragments without spin. Its barriers differed from our DFT code's by a mean 0.004 eV (0.6% of their mean size), and by at most 0.03."], "outcome": "The top is a saddle that was converged on DFT's forces, with a negative curvature along its mode. DFT relaxations from its two sides gave the structures before and after it. Those could stop at 0.05 eV/Å, so either may be a shelf and no true minimum.", "top_above_the_reactants_eV": {"rev-vdW-DF2": 1.67, "r²SCAN+rVV10": 1.83, "optB88-vdW": 1.78, "RPBE": 1.83, "range": "0.16 eV, 9% of their mean size (0.16 eV without RPBE)"}, "reaction_energy_eV": {"rev-vdW-DF2": 0.65, "r²SCAN+rVV10": 0.73, "optB88-vdW": 0.75, "RPBE": 0.6, "range": "0.15 eV, 22% of their mean size (0.10 eV without RPBE)", "signs": "agree"}, "rates": {"about": "By transition-state theory, at kT/h over the highest in free energy of the top and the two sides, with no tunnelling, diffusion or count of equivalent paths. Where two fragments meet, a constant is per site, and is to be multiplied by both coverages. The adsorbate's atoms vibrate harmonically on a rigid slab, with imaginary modes and those under 50 cm⁻¹ raised to that, which understates the entropy of what is loosely bound.", "°C": [200, 300, 400], "forward": {"rev-vdW-DF2_zero_point_change_to_the_top_eV": -0.09, "rev-vdW-DF2_prefactor_over_the_top_at_300_°C_per_s": "1.1e+13", "log10_rate_constant_per_s": {"rev-vdW-DF2": [-3.9, -0.9, 1.2], "r²SCAN+rVV10": [-5.6, -2.3, 0.0], "optB88-vdW": [-5.0, -1.8, 0.5], "RPBE": [-5.6, -2.3, 0.1], "range": [1.7, 1.4, 1.2], "range_without_RPBE": [1.7, 1.4, 1.2]}}, "backward": {"rev-vdW-DF2_zero_point_change_to_the_top_eV": -0.22, "rev-vdW-DF2_prefactor_over_the_top_at_300_°C_per_s": "1.1e+13", "log10_rate_constant_per_s": {"rev-vdW-DF2": [4.3, 5.9, 7.0], "r²SCAN+rVV10": [3.5, 5.2, 6.5], "optB88-vdW": [4.4, 6.0, 7.1], "RPBE": [2.2, 4.1, 5.5], "range": [2.2, 1.9, 1.6], "range_without_RPBE": [0.9, 0.8, 0.6]}}}, "in_rev-vdW-DF2": {"apart": {"Ta(CH3O)5*": "Ta to 4 Al and 1 Ta; O to 1 Al (×4)", "H*": "H to 2 Al", "Ta(CH3O)4*": "Ta to 4 Al and 1 Ta; O to 1 Al (×4)", "CH3OH*": "O to 1 Al"}, "along_the_path": {"before": {"eV_against_the_top_on_the_structures_mesh": -1.57, "parting_Ta1–O26_Å": 2.13, "forming_O26–H27_Å": 2.65, "bonded": "Ta to 4 Al and 1 Ta; O to 1 Al (×4); H to 1 Al and 1 Ta"}, "top": {"eV_against_the_top_on_the_structures_mesh": 0.0, "parting_Ta1–O26_Å": 3.76, "forming_O26–H27_Å": 1.35, "bonded": "Ta to 4 Al and 1 Ta; O to 1 Al (×4); H to 1 Ta"}, "after": {"eV_against_the_top_on_the_structures_mesh": -0.51, "parting_Ta1–O26_Å": 3.89, "forming_O26–H27_Å": 1.0, "bonded": "Ta to 4 Al and 1 Ta; O to 1 Al (×4)"}}, "at_the_top": {"bonds_to_the_slab_Å": {"Ta1–Ta(s)": [2.75], "Ta1–Al(s)": [2.92, 2.97, 3.07, 3.18], "O6–Al(s)": [1.85], "O16–Al(s)": [1.94], "O21–Al(s)": [1.95], "O26–Al(s)": [1.89], "H27–Ta(s)": [2.15]}, "own_bonds_Å": {"Ta1–O6": 2.11, "C2–O6": 1.43, "Ta1–O11": 1.9, "C7–O11": 1.41, "Ta1–O16": 2.06, "C12–O16": 1.43, "Ta1–O21": 2.03, "C17–O21": 1.43, "C22–O26": 1.42}, "bader_charge_e": -1.96, "bader_charges_e": {"Ta1": 1.68, "C2": 0.49, "O6": -1.34, "C7": 0.51, "O11": -1.12, "C12": 0.47, "O16": -1.31, "C17": 0.47, "O21": -1.31, "C22": 0.48, "O26": -1.21}, "work_function_eV": {"clean": 4.01, "with_it": 3.03}, "d_band_centre_of_the_bonded_atoms_when_clean_eV": 0.47, "largest_move_of_a_slab_atom_Å": 0.16, "wavenumbers_cm-1": "1224i 41 61 63 66 76 83 89 97 101 107 120 125 130 132 143 147 149 157 162 179 198 211 234 272 289 295 319 353 365 417 432 461 496 518 966 995 1001 1014 1030 1071 1123 1124 1126 1127 1132 1137 1144 1146 1152 1155 1394 1405 1413 1416 1418 1426 1427 1429 1432 1436 1438 1440 1442 1444 1449 2875 2902 2909 2913 2918 2956 2969 2976 2982 2984 2984 2991 2995 3004 3006", "structure_Å": "Ta1 0.00 0.00 1.63; C2 -0.70 -2.82 2.95; H3 -0.30 -2.43 3.90; H4 -1.80 -2.72 2.95; H5 -0.44 -3.88 2.84; O6 -0.14 -2.09 1.86; C7 2.48 -1.19 3.17; H8 2.28 -2.17 2.70; H9 2.45 -1.28 4.26; H10 3.48 -0.84 2.86; O11 1.52 -0.24 2.75; C12 -0.26 2.79 3.13; H13 0.03 2.20 4.01; H14 0.31 3.72 3.11; H15 -1.34 3.03 3.18; O16 0.01 2.04 1.94; C17 -2.90 0.09 2.99; H18 -2.35 0.01 3.94; H19 -3.71 -0.65 2.97; H20 -3.32 1.10 2.89; O21 -2.01 -0.17 1.89; C22 3.30 2.40 2.66; H23 4.26 2.68 3.11; H24 2.62 2.05 3.46; H25 2.86 3.29 2.17; O26 3.51 1.35 1.73; H27 4.47 1.49 0.79; Ta(s) 0.18 0.08 -1.12; Al(s) -0.07 -2.52 0.06; Al(s) 0.35 2.65 0.13; Al(s) 2.62 0.99 0.10; Al(s) -2.37 -0.67 0.05; Ta(s) 4.96 1.78 -1.28"}}, "notes": ["Whatever has over nine atoms other than H is in a wider cell than the rest. Each energy is taken against its own cell's clean slab."], "run_times": ["a search for a fragment's poses with the learned potential PET-MAD (138 atoms): 2,104 s on 16 vCPUs (AMD EPYC).", "a search for a step's saddles with the learned potential PET-MAD (139 atoms): 5,318 s on 16 vCPUs (AMD EPYC).", "rev-vdW-DF2 search for a saddle and its ends in our DFT code, with the learned potential PET-MAD choosing the steps, 2 runs (139 atoms): 1,099 to 10,428 s each on 16 vCPUs (AMD EPYC).", "rev-vdW-DF2 relaxation of a slab in our DFT code (112 atoms): 74 s on 16 vCPUs (AMD EPYC).", "rev-vdW-DF2 single point on a slab in our DFT code, with a search for lower electronic states, 2 runs (112 atoms): 42 to 577 s each on 16 vCPUs (AMD EPYC).", "r²SCAN+rVV10 single point on a slab in our DFT code, with a search for lower electronic states, 2 runs (112 to 139 atoms): 247 to 257 s each on 16 vCPUs (AMD EPYC).", "optB88-vdW single point on a slab in our DFT code, with a search for lower electronic states, 2 runs (112 to 139 atoms): 103 to 173 s each on 16 vCPUs (AMD EPYC).", "RPBE single point on a slab in our DFT code, with a search for lower electronic states, 2 runs (112 to 139 atoms): 74 to 89 s each on 16 vCPUs (AMD EPYC, Intel Xeon).", "searches for saddles and their ends with a learned potential, and not DFT (139 atoms): 11 s on one shared H100.", "a run of our DFT code that needed more memory (139 atoms): 200 s on 16 vCPUs (AMD EPYC).", "rev-vdW-DF2 single point on a slab in our DFT code, with a search for lower electronic states (139 atoms): 206 s on 32 vCPUs (AMD EPYC).", "rev-vdW-DF2 force constants of an adsorbate by finite differences in our DFT code, 5 runs (139 atoms): 793 to 1,268 s each on 16 vCPUs (AMD EPYC)."]}